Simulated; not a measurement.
{"formula": "C3H5N13O2", "space_group": "C2/c", "property": "spin–orbit splittings at the band edges", "method": {"name": "r²SCAN with spin–orbit coupling", "program": "dft", "known_error": "In our tests on 11 semiconductors with no atom heavier than tellurium, r²SCAN's split-off energies were typically 5% under the measured ones (in Carrier and Wei, arXiv:cond-mat/0403409), while its gaps are usually too narrow, and its spin splittings have had only one test against measurement (Sakano et al., arXiv:1205.3005)."}, "notes": ["The bands, and so the gap, were made self-consistent with spin–orbit coupling, with no atom moved.", "The crystal has an inversion, which with time reversal keeps every level twofold, so no band's spins are split.", "The remaining notes are on the crystal's structure and ground state.", "The gap in r²SCAN+rVV10 is typically 20 to 30% too narrow, by our tests."], "structure": {"cell": {"a": 7.378, "b": 8.993, "c": 13.5, "beta": 98.65}, "sites": [["C", "4e", 0, 0.1323, 0.25], ["C", "8f", 0.0453, 0.4501, 0.9707], ["H", "4a", 0, 0, 0], ["H", "8f", 0.0833, 0.0737, 0.8018], ["H", "8f", 0.2445, 0.1974, 0.3487], ["O", "8f", 0.1473, 0.03, 0.4764], ["N", "4e", 0, 0.9862, 0.25], ["N", "8f", 0.0285, 0.3464, 0.5937], ["N", "8f", 0.0737, 0.3668, 0.2812], ["N", "8f", 0.1105, 0.283, 0.8694], ["N", "8f", 0.1223, 0.224, 0.3022], ["N", "8f", 0.2277, 0.4465, 0.9709], ["N", "8f", 0.233, 0.1582, 0.092]], "relaxed_in": "r²SCAN+rVV10", "starting_structure": "a calculated one from the Materials Cloud three-dimensional crystals database, as copied in the data set Massive Atomic Diversity"}, "values": {"r²SCAN_gap_without_the_coupling_eV": 3.62, "r²SCAN_gap_with_the_coupling_eV": 3.62, "valence_top_at": "Γ", "conduction_bottom_at": "Γ", "valence_spin_splitting_meV": 0, "valence_spin_splitting_coefficient_α_eV_Å": 0, "conduction_spin_splitting_meV": 0, "conduction_spin_splitting_coefficient_α_eV_Å": 0}, "ground_state": {"method": "r²SCAN+rVV10", "program": "dft", "energy_above_hull_meV_per_atom": 453, "magnetic_order": "none"}, "notes_on_the_results": {"notes": ["Without the coupling, neither edge is a threefold level that lies clear of the other bands, so no split-off energy is given."]}, "run_times": {"this_property": ["r²SCAN single point (46 atoms, 24 k-points): 17 s on 4 vCPUs (Intel Xeon).", "r²SCAN single point (46 atoms, 100 k-points): 7 s on 16 vCPUs (AMD EPYC).", "r²SCAN single point with band energies, 2 runs (46 atoms, 24 k-points): 5 s (bands at 5 k-points) and 25 s (bands at 80 k-points) on 16 vCPUs.", "r²SCAN+SOC single point with band energies (46 atoms, 24 k-points, with a search for the band edges over many further k-points): 32 s on 16 vCPUs (Intel Xeon).", "Together these used 20 vCPU-minutes."]}}